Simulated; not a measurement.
{"formula": "Mn6NiGaN2", "space_group": "Fm-3m", "property": "magnetic moments under pressure", "method": {"name": "r²SCAN, from cells of slightly less and more volume with the shape and atoms relaxed, at 0 K", "program": "dft", "known_error": "In our tests of r²SCAN on three strongly magnetic metals, the net moment's fall with pressure was within 12% of the measured one in two of them, but three times too small in YFe₂, and in 29 crystals whose d ln m/d ln V was 1 or more, another meta-GGA found no magnetic order in half, and typically differed by a factor of two in the rest."}, "notes": ["r²SCAN can give V, Cr or Mn moments that are too large, or that the real metal lacks, and may then make it far too soft. In one test, on ten metals in which a third or more of the atoms were of those elements and had at least 1 μB, three bulk moduli were 24 to 43% below the measured ones, and the rest within 18%.", "The remaining notes are on the crystal's structure and ground state.", "r²SCAN can give a metal moments that are too large, or that the real one lacks, and can choose the wrong order.", "r²SCAN's large moments on Mn made several metals' volumes over 5% too large in our tests."], "caution": "Some of these results are doubtful; see the notes after them.", "structure": {"cell": {"a": 7.853}, "sites": [["Mn", "24d", 0, 0.25, 0.25], ["Ni", "4a", 0, 0, 0], ["Ga", "4b", 0.5, 0.5, 0.5], ["N", "8c", 0.25, 0.25, 0.25]], "relaxed_in": "r²SCAN", "starting_structure": "a calculated one, made by putting other elements into a structure from the Materials Project or the Crystallography Open Database and relaxing it with the learned potential PET-OMat"}, "values": {"log_moment_slope_with_log_volume": 0.69, "hydrostatic_bulk_modulus_GPa": 134}, "ground_state": {"method": "r²SCAN", "program": "dft", "energy_above_hull_meV_per_atom": 23, "magnetic_order": "ferromagnetic"}, "notes_on_the_results": {"notes": ["With 2% less and more volume (steps of 0.02 in ln V), and the shape and atoms relaxed, in the same magnetic order, the pressure changes by +3.03 and −2.34 GPa, which is a bulk modulus of 134 GPa.", "The integral of the spin density's size, which is 2.33 μB per atom, changes by −1.19% when squeezed and by +1.55% when stretched, so d ln m/d ln V is 0.69. The net moment changes by −0.195 and +0.292 μB per formula unit.", "Its elastic constants give a hydrostatic bulk modulus of 147 GPa instead, so the modulus and any slopes are rough."]}, "run_times": {"this_property": ["r²SCAN relaxation in a fixed cell, 3 runs (10 atoms, 9×9×9 k-mesh, spin-polarised, 1 step): 7 s each on 16 vCPUs (Intel Xeon), summing to 21 s."]}}